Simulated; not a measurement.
{"formula": "K3BiAs6Se12", "space_group": "P-3", "property": "large polarons", "method": {"name": "r²SCAN+rVV10, by Fröhlich's model and Feynman's solution of it, from the band masses, the Born charges and the vibrations at Γ, with the response to a field in r²SCAN", "program": "dft", "known_error": "In our tests on six simple semiconductors and halides, the electrons' coupling lay within 20% of the value that follows from measurements in five (listed by Devreese, arXiv:cond-mat/0004497) and was half of it in CuCl (whose measured phonon we took from memory), and holes, edges of d or f bands and compounds of Pb, Bi or Po weren't tested."}, "notes": ["Spin–orbit coupling is left out. Where an edge is made of the levels of Bi or As or Se, other than s levels, it can change that carrier's mass severalfold, and the other values change with the mass.", "Masses are in electron masses, at the polar phonons' energy from each band edge, and α is the Fröhlich coupling. The model leaves out short-range forces, which can trap a carrier whatever its α.", "Here k is in the reciprocal vectors of the cell that is given.", "The remaining notes are on the crystal's structure and ground state.", "Without spin–orbit coupling, the gap in r²SCAN+rVV10 of a compound of Pb, Bi or Po can be far wider than the real one, as it is in PbTe and Bi₂Te₃.", "With spin–orbit coupling a gap in r²SCAN+rVV10 is usually too narrow, so it needn't be nearer the real one than the gap without."], "caution": "The crystal's structure or ground state is in some doubt; see the notes after the results.", "structure": {"cell": {"a": 9.752, "c": 7.622}, "sites": [["K", "1a", 0, 0, 0], ["K", "2d", "1/3", "2/3", 0.172], ["Bi", "1b", 0, 0, 0.5], ["As", "6g", 0.156, 0.4549, 0.6313], ["Se", "6g", 0.0635, 0.7861, 0.2808], ["Se", "6g", 0.0946, 0.629, 0.8062]], "relaxed_in": "r²SCAN+rVV10", "starting_structure": "a calculated one from the Materials Project"}, "values": {"electron_frohlich_coupling": 1.07, "electron_polaron_binding_meV": 19, "electron_polaron_mass_m_e": 0.45, "hole_frohlich_coupling": 1.98, "hole_polaron_binding_meV": 37, "hole_polaron_mass_m_e": 1.9, "mean_longitudinal_polar_phonon_meV": 18}, "ground_state": {"method": "r²SCAN+rVV10", "program": "dft", "energy_above_hull_meV_per_atom": 0, "magnetic_order": "none"}, "notes_on_the_results": {"notes": ["ε∞ is 7.52 and ε₀ is 13.6, and 1/ε∞ − 1/ε₀, as a mean over directions, is 0.0594. The longitudinal polar modes that screen most lie between 10 and 33 meV. One mean stands for them only roughly.", "Electrons, at A: the conductivity mass is 0.36, and α uses ⟨√m⟩² = 0.39. Summed over the polar modes, α is 1.07, and with a mean phonon of 18 meV the length √(ħ/2mω) is 23.6 Å. The polaron is bound by 19.2 meV, and its mass is 0.45. By direction and band, the masses run from about 0.27 to 1.0 or more, so one mass stands for them only roughly. Another valley at a point near k = (0.3, 0.27, 0.15), 0.09 eV further from the gap, is left out.", "Holes, at A: the conductivity mass is 1.1, and α uses ⟨√m⟩² = 1.5. Summed over the polar modes, α is 1.98, and with a mean phonon of 18 meV the length √(ħ/2mω) is 11.8 Å. The polaron is bound by 37.2 meV, and its mass is 1.9. With the band's anisotropy, the coupling adds to the polaron's mass, to first order, as α = 2.86 would in a round band. By direction and band, the masses run from about 0.41 to 3.3 or more, so one mass stands for them only roughly. Another valley at a point near k = (0.32, 0.34, 0.21), 0.07 eV further from the gap, is left out.", "Each band within 0.12 eV of an edge is calculated out to 0.4 Å⁻¹ from it, and interpolated smoothly between the calculated directions. The conductivity mass is from the carriers' mean squared speed in those bands, by Boltzmann's weights. Their kT is set to two fifths of the phonons' energy, so that a parabolic band's current would be carried at that energy.", "For the coupling and the range of masses, a band is taken as a parabola in each direction, which understates α and the polaron's mass where it flattens further out. Where it doesn't reach the phonons' energy, the parabola is fitted where it comes nearest to that, and is rough. In the coupling, a split-off band counts by its Boltzmann factor at 300 K, or is left out if it's over 0.04 eV away and flat in some direction. A polaron's mass is the conductivity mass times the factor that Feynman's whole solution gives for the ellipsoid that best fits its band.", "The remaining notes are on the crystal's structure and ground state.", "The ground state's band edges weren't searched for again with spin–orbit coupling, so its gap with that may be too wide."]}, "run_times": {"this_property": ["r²SCAN+rVV10 finite-difference Γ-point phonons with their ground state (22 atoms, 36 k-points): 9.9 min on 16 vCPUs (Intel Xeon).", "r²SCAN DFPT permittivity and Born charges with their ground state (22 atoms, 36 k-points, further k-points of its own for the field's response): 4.2 min on 4 vCPUs (Intel Xeon 6975P-C).", "r²SCAN+rVV10 single point with band energies, 6 runs (22 atoms, 18 k-points): from 6 s (bands at 5 k-points) to 25 s (bands at 77 k-points) on 16 vCPUs, summing to 92 s.", "Together these used 3.3 vCPU-hours."]}}